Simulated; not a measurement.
{"fragment": "cyclo[CH2CH2CH2CHCH]", "formula": "C5H8", "face": "Ru(10-11)", "about": "Part of a network of reactions for the thermal atomic layer deposition of Ru on itself. The slab was cut from the crystal at rev-vdW-DF2's lattice (a = 2.711, c = 4.276 Å), and is 6.5 Å thick, with its lowest 50% of atoms held. In rev-vdW-DF2 its surface energy is 10% above that of the lowest face that was tried, (0001). In rev-vdW-DF2's tests of this slab with Cl, CO and an adatom, a finer k-mesh than the energies' moved an energy of adsorption by up to 0.02 eV (1.0%), a wider cell (where the site was the same) by 0.008 eV (0.4%), and more held layers by 0.09 eV (4.8%), where the percentages are of those energies' mean size.", "method": "Plane-wave PAW DFT. rev-vdW-DF2 made the structures and vibrations, from starts that learned potentials proposed, and r²SCAN+rVV10, optB88-vdW and RPBE are single points on those structures. optB88-vdW is close kin to rev-vdW-DF2, so their agreement shows little, and RPBE has no dispersion, so it binds large fragments too weakly. A star marks what is adsorbed. Each fragment is alone in its cell on a clean face, where a film that grows is crowded and rough. Energies are electronic, with no zero-point energy unless they say so. The slab is Ru56, with its lowest 28 atoms held, in a cell of 0.93 nm² by 25 Å, with a dipole correction. Its k-mesh is 2×2 shifted for structures and 3×3 for energies, which are extrapolated from a Gaussian smearing of 0.2 eV. Each energy had a search for lower electronic states. rev-vdW-DF2's also tested for a magnet, and the other methods have spin only where it found one. Free molecules and solids were relaxed in rev-vdW-DF2 too, in cells and meshes of their own, and each method has one cutoff for them and the slab. Atoms count as bonded within 1.22 times the sum of their covalent radii plus 0.1 Å, and hollows of different stacking aren't told apart. Wavenumbers are with the slab held still, so by the reduced mass the stretch of a bond to one of its atoms is too low, by up to about half where that atom is much the lighter.", "search": "The learned potential PET-MAD relaxed 112 starts, which were made by docking it at random sites. It then tried 96 changes to the lowest. Another learned potential relaxed 144 more starts. DFT relaxed 5 of the proposed structures.", "known_errors": ["Against 9 binding energies of H, O and small molecules on Ru, Rh and Ir, derived from measurements, the mean absolute error was 0.33 eV (29% of the mean size) in rev-vdW-DF2, 0.49 (43%) in r²SCAN+rVV10, 0.33 (29%) in optB88-vdW and 0.29 (25%) in RPBE. In rev-vdW-DF2, all of them were too strong. RPBE's error is mostly that of NH₃ and two alkanes, which it binds too weakly or not at all. In rev-vdW-DF2, 7 differences between them of over 0.2 eV (0.61 on average) were 25% off, and 100% had the right sign. So rev-vdW-DF2 missed our pass mark (0.2 eV and 25%, with differences under 50% off and 85% right in sign). Trends between faces are barely tested. No measured case had a halogen, a precursor or a large ligand, or was on Mo or a compound.", "A random 75 early fragments were searched again, about three times as hard and from another seed. In rev-vdW-DF2 that found a state over 0.1 eV lower (3% of a mean formation energy) in 6 of them, by at most 0.8 eV. The larger ones among them had had about 50 to 65 starts on PET-MAD, where later ones have 112."], "first_starts_that_became_something_else_on_PET-MAD": {"cyclo[CCH2CH2CH2CH]* + H*": 12, "cyclo[CCCH2CH2CH2]* + 2 H*": 1}, "adsorption_energy_eV": {"reaction": "cyclo[CH2CH2CH2CHCH](g) → cyclo[CH2CH2CH2CHCH]*", "rev-vdW-DF2": -1.79, "r²SCAN+rVV10": -2.09, "optB88-vdW": -1.68, "RPBE": -0.5, "range": "1.59 eV, 105% of their mean size (0.41 eV without RPBE)", "signs": "agree"}, "formation_energy_eV": {"reaction": "5 CH4(g) → cyclo[CH2CH2CH2CHCH]* + 6 H2(g)", "rev-vdW-DF2": 3.02, "r²SCAN+rVV10": 3.33, "optB88-vdW": 3.12, "RPBE": 4.87, "range": "1.85 eV, 52% of their mean size (0.31 eV without RPBE)", "signs": "agree"}, "desorption": {"about": "Whole, by detailed balance with an ideal gas, assuming that every collision sticks with no barrier, on 15 sites a nm². It may react sooner. The adsorbate's atoms vibrate harmonically on a rigid slab, with imaginary modes and those under 50 cm⁻¹ raised to that, which understates the entropy of what is loosely bound.", "°C": [200, 300, 400], "rev-vdW-DF2_zero_point_change_on_adsorbing_eV": -0.05, "free_energy_of_adsorption_at_10_Pa_eV": {"rev-vdW-DF2": [-0.5, -0.23, 0.05], "r²SCAN+rVV10": [-0.8, -0.53, -0.25], "optB88-vdW": [-0.4, -0.12, 0.15], "RPBE": [0.78, 1.06, 1.33]}, "log10_rate_constant_per_s": {"rev-vdW-DF2": [-1.4, 2.0, 4.3], "r²SCAN+rVV10": [-4.6, -0.7, 2.0], "optB88-vdW": [-0.2, 2.9, 5.1], "RPBE": [12.3, 13.3, 13.9], "range": [16.9, 14.0, 11.9], "range_without_RPBE": [4.4, 3.6, 3.1]}}, "in_rev-vdW-DF2": {"bonded": "C to 2 Ru (×2); H to 1 Ru (×2)", "bonds_to_the_slab_Å": {"C1–Ru(s)": [2.17, 2.36], "H2–Ru(s)": [1.97], "C3–Ru(s)": [2.15, 2.36], "H4–Ru(s)": [1.94]}, "own_bonds_Å": {"C1–H2": 1.15, "C1–C3": 1.47, "C3–H4": 1.16, "C3–C5": 1.52, "C5–C8": 1.54, "C1–C11": 1.53, "C8–C11": 1.54}, "bader_charge_e": -0.32, "bader_charges_e": {"C1": -0.22, "C3": -0.22, "C5": 0.04, "C8": 0.03, "C11": 0.05}, "work_function_eV": {"clean": 5.2, "with_it": 4.41}, "d_band_centre_of_the_bonded_atoms_when_clean_eV": -1.38, "largest_move_of_a_slab_atom_Å": 0.1, "wavenumbers_cm-1": "74 74 116 166 234 242 359 449 572 666 810 829 855 870 877 904 993 1001 1064 1095 1101 1153 1192 1217 1232 1268 1291 1295 1418 1420 1432 2334 2383 2898 2903 2923 2954 2981 3002", "poses_and_their_eV_above_it_on_the_structures_mesh": [["C to 2 Ru (×2); H to 1 Ru (×2)", 0.0], ["C to 2 Ru (×2); H to 1 Ru (×2)", 0.1], ["C to 2 Ru; H to 1 Ru; C to 1 Ru", 0.17], ["C to 1 Ru (×2); C to 2 Ru; H to 1 Ru (×2)", 0.18]], "structure_Å": "C1 0.00 0.00 1.84; H2 0.44 -1.06 1.80; C3 1.00 1.07 1.74; H4 2.09 0.70 1.63; C5 0.80 2.04 2.90; H6 1.52 1.80 3.70; H7 0.97 3.09 2.62; C8 -0.65 1.76 3.36; H9 -0.81 2.01 4.42; H10 -1.35 2.37 2.76; C11 -0.88 0.27 3.06; H12 -1.94 0.02 2.89; H13 -0.52 -0.36 3.90; Ru(s) -0.35 -1.48 0.05; Ru(s) -0.38 1.24 0.10; Ru(s) 2.30 1.25 -0.22"}, "run_times": ["a search for a fragment's poses with the learned potential PET-MAD (69 atoms): 488 s on 16 vCPUs (AMD EPYC).", "relaxations with a learned potential, and not DFT (69 atoms): 18 s on one shared H100.", "rev-vdW-DF2 relaxation of a slab, 6 runs (56 to 69 atoms): 27 to 328 s each on 16 vCPUs (AMD EPYC, Intel Xeon).", "rev-vdW-DF2 single point on a slab, with a search for lower electronic states, 3 runs (56 to 69 atoms): 19 to 760 s each on 16 vCPUs (AMD EPYC, Intel Xeon).", "r²SCAN+rVV10 single point on a slab, with a search for lower electronic states, 2 runs (56 to 69 atoms): 107 to 453 s each on 16 vCPUs (AMD EPYC, Intel Xeon).", "optB88-vdW single point on a slab, with a search for lower electronic states, 2 runs (56 to 69 atoms): 68 to 69 s each on 16 vCPUs (Intel Xeon).", "RPBE single point on a slab, with a search for lower electronic states, 2 runs (56 to 69 atoms): 29 to 56 s each on 16 vCPUs (AMD EPYC, Intel Xeon).", "rev-vdW-DF2 force constants of an adsorbate by finite differences in the DFT code, 3 runs (69 atoms): 283 to 434 s each on 16 vCPUs (AMD EPYC, Intel Xeon)."]}